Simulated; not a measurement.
{"formula": "GaN", "space_group": "P6_3mc", "property": "a dopant's or impurity's charge states, levels and formation energy", "of": {"defect": "K on Ga's site"}, "series": ["Guests on Ga's site in GaN (P6_3mc)", "K on Ga's site in different crystals"], "results": {"r²SCAN": {"method": {"name": "r²SCAN supercell at one k-point, searched from several starting structures in PBEsol, corrected for its size, and set against HSE06's band edges, with the energies of the states that are stable or nearly so from a larger supercell of 140 atoms", "program": "VASP 6.6.1 for the supercells and the alignment of the band edges, and our DFT code for the host's permittivities, gap in HSE06 and competing phases, with our own scripts for the search, the relaxations and the size correction", "known_error": "As it's run here, against 16 measured levels of s and p elements on a site (12 in Si or Ge), this method was 0.09 eV off on average, or 7% of the gap (34% at worst), where guessing mid-gap is 31% off. That passed our mark. It gave no value for 2 more. The tests of the method as it's run here weren't blind: the calculation, and our rules for which values count, were refined after results on those cases had been seen, though nothing was fitted to them. Localised holes have come out as much as 0.8 eV too deep, which for Zn in Ga₂O₃ was 108% of the measured depth. Formation energies were checked only for 8 interstitial 3d metals in Si, and were 0.43 eV (16%) from measured ones on average, and mostly too low.", "formation_energies": "They are VASP's, all lowered by 0.04 eV, which is our DFT code's difference from it on single points at a charge of −2, each with its own elements. That is because VASP's PAW files here are lighter."}, "values": {"host_band_gap_in_HSE06_eV": 3.21, "stable_charges": [1, 0, -1, -2], "transition_levels": [{"charges": "+1/0", "above_valence_band_eV": 0.88, "below_conduction_band_eV": 2.33}, {"charges": "0/-1", "above_valence_band_eV": null, "below_conduction_band_eV": null}, {"charges": "-1/-2", "rests_on": "the carrier's orbital in the distorted cell without it, which avoids self-interaction", "above_valence_band_eV": 1.78, "below_conduction_band_eV": 1.43, "kind": "hole localised at the defect"}], "formation_energy_with_fermi_level_at_valence_band_top_eV": {"+1": 5.89, "0": 6.77, "-1": 7.94, "-2": 9.72}, "formation_energy_with_fermi_level_in_mid_gap_eV": 6.33, "growth_for_these_energies": {"favours_the_defect": "most", "chemical_potentials_from_elements_at_0_K_eV": {"K": -0.18, "Ga": -0.27}, "in_equilibrium_with": ["N₂ gas at 1000 K and 1 bar", "solid K₂Ga₃ from the Materials Project"]}, "unpaired_electrons": {"+1": 3, "0": 2, "-1": 1, "-2": 0}, "capture_of_a_carrier": {"charge_before": -1, "captures": "electron", "zero_phonon_line_eV": 1.43, "relaxation_energy_eV": 0.61, "mean_phonon_energy_meV": 57, "huang_rhys_factor": 10.8, "classical_barrier_to_nonradiative_capture_eV": 0.27, "emission_peak_if_radiative_eV": 0.82, "emission_width_at_300_K_eV": 0.49}}, "bader_charges": {"method": "Bader's partition of r²SCAN's density in our DFT code, on VASP's structures and spins, in units of e. They are usually much smaller than formal charges.", "by_the_cell's_charge": {"+1": {"guest": 0.76, "atom_that_it_replaces": 1.67, "nearest_neighbours": [{"element": "N", "count": 4, "mean_charge": -1.38, "in_the_perfect_crystal": -1.67}]}, "0": {"guest": 0.74, "atom_that_it_replaces": 1.67, "nearest_neighbours": [{"element": "N", "count": 4, "mean_charge": -1.49, "in_the_perfect_crystal": -1.67}]}, "−2": {"guest": 0.7, "atom_that_it_replaces": 1.67, "nearest_neighbours": [{"element": "N", "count": 4, "mean_charge": -1.7, "in_the_perfect_crystal": -1.67}]}}}, "second_code": {"method": "Our DFT code repeated the stable states in r²SCAN as single points on VASP's structures and spins, with its own PAW files and its own energies of the elements. It then searched each for a lower electronic state, with the spin free and the atoms held. The structures, the band edges, any change in a larger supercell and any hydrogen-like estimate are taken from the first calculation, so those aren't checked. For a localised carrier only the closed shell at its structure was repeated, since its energy is taken from that.", "levels_above_valence_band": {"(+1/0)": {"VASP_eV": 0.88, "dft_eV": 0.88, "difference_as_percent_of_the_gap": 0.0}, "(−1/−2)": {"VASP_eV": 1.78, "dft_eV": 1.77, "difference_as_percent_of_the_gap": -0.4}}, "formation_energy_from_the_elements_in_mid_gap": {"VASP_eV": 6.46, "dft_eV": 6.42, "difference_as_percent": -0.6}, "search_by_charge": {"+1": "It found no state more than 0.05 eV lower.", "0": "It found no state more than 0.05 eV lower.", "−2": "It found no state more than 0.05 eV lower."}}}, "HSE06": {"method": {"name": "HSE06 supercell at one k-point, with the atoms relaxed from where r²SCAN left them after a search in PBEsol, and also from where the other hybrid did, and corrected for its size, with r²SCAN's changes of energy in a larger supercell of 140 atoms", "program": "Our DFT code, after the semilocal runs in VASP 6.6.1, with our own scripts for the search, the relaxations and the size correction", "known_error": "As it's run here, against 18 measured levels of s and p elements on a site (13 in Si or Ge), this method was 0.08 eV off on average, or 9% of the gap (36% at worst), and mostly too high, where guessing mid-gap is 32% off. That passed our mark. The tests of the method as it's run here weren't blind: the calculation, and our rules for which values count, were refined after results on those cases had been seen, though nothing was fitted to them. It usually binds a localised hole less deeply than the study in r²SCAN does."}, "values": {"host_band_gap_eV": 3.21, "stable_charges": [1, 0, -1, -2], "transition_levels": [{"charges": "+1/0", "above_valence_band_eV": 0.78, "below_conduction_band_eV": 2.43}, {"charges": "0/-1", "above_valence_band_eV": 1.07, "below_conduction_band_eV": 2.14}, {"charges": "-1/-2", "above_valence_band_eV": 1.52, "below_conduction_band_eV": 1.69}], "capture_of_a_carrier": {"charge_before": -1, "captures": "electron", "zero_phonon_line_eV": 1.69, "relaxation_energy_eV": 0.64, "mean_phonon_energy_meV": 57, "huang_rhys_factor": 11.2, "classical_barrier_to_nonradiative_capture_eV": 0.43, "emission_peak_if_radiative_eV": 1.05, "emission_width_at_300_K_eV": 0.5}}}, "DD-RSH-CAM": {"method": {"name": "DD-RSH-CAM supercell at one k-point, with the atoms relaxed from where r²SCAN left them after a search in PBEsol, and also from where the other hybrid did, and corrected for its size, with r²SCAN's changes of energy in a larger supercell of 140 atoms", "program": "Our DFT code, after the semilocal runs in VASP 6.6.1, with our own scripts for the search, the relaxations and the size correction", "known_error": "As it's run here, against 16 measured levels of s and p elements on a site (13 in Si or Ge), this method was 0.10 eV off on average, or 10% of the gap (42% at worst), and mostly too high, where guessing mid-gap is 31% off. That passed our mark. It gave no value for 2 more. The tests of the method as it's run here weren't blind: the calculation, and our rules for which values count, were refined after results on those cases had been seen, though nothing was fitted to them. Localised holes have come out over 1 eV too deep, which for Li in MgO is over 150% of the measured depth."}, "values": {"host_band_gap_eV": 3.63, "stable_charges": [1, 0, -1, -2], "transition_levels": [{"charges": "+1/0", "above_valence_band_eV": 1.24, "below_conduction_band_eV": 2.39}, {"charges": "0/-1", "above_valence_band_eV": 1.6, "below_conduction_band_eV": 2.04}, {"charges": "-1/-2", "above_valence_band_eV": 2.02, "below_conduction_band_eV": 1.62}], "capture_of_a_carrier": {"charge_before": -1, "captures": "electron", "zero_phonon_line_eV": 1.62, "relaxation_energy_eV": 0.74, "mean_phonon_energy_meV": 57, "huang_rhys_factor": 13.1, "classical_barrier_to_nonradiative_capture_eV": 0.26, "emission_peak_if_radiative_eV": 0.88, "emission_width_at_300_K_eV": 0.54}}}}, "agreement": "The functionals r²SCAN, HSE06 and DD-RSH-CAM agree that this defect can turn positive (a donor level) or negative (an acceptor level), and that it is stable at a charge of +1, 0, −1 and −2. A level counts here however deep it is, and needn't dope the crystal. Of the levels that can be compared, (0/−1) differs most: HSE06 and DD-RSH-CAM put it 33% and 44% of the way up their gaps, and differ by 11% of the gap. Levels that aren't settled in r²SCAN are left out of this comparison, and may differ more. These results aren't independent: the hybrids start from r²SCAN's structures and spins, or from each other's, and try no other charge, and r²SCAN takes HSE06's band edges.", "formation_energy_from_the_elements_in_mid_gap": {"about": "The guest comes from its element at 0 K, and any atom that it replaces returns to its own, so no compound limits their chemical potentials. The Fermi level is in the middle of HSE06's gap, and each method has its own lowest charge there. The elements have r²SCAN's structures and magnetic orders in each method, but for weak moments and moves worth under 0.05 eV, and any change that r²SCAN found in a larger supercell is added in each. Unless it's noted otherwise, the r²SCAN and rev-vdW-DF2 values are VASP's, shifted by our DFT code's difference from it on single points in r²SCAN. The HSE06 value comes from the same code and supercells as its levels, with no dispersion forces. The rev-vdW-DF2 value comes from single points in VASP on r²SCAN's structures and spins, at each charge within 0.5 eV of the lowest in r²SCAN. HSE06's and rev-vdW-DF2's formation energies haven't been checked against measurements. The charge in mid-gap is −1 in r²SCAN, −2 in HSE06.", "r²SCAN": {"program": "VASP, shifted towards our DFT code", "charge": -1, "energy_eV": 6.42}, "HSE06": {"program": "our DFT code", "charge": -2, "energy_eV": 6.88, "by_charge_with_fermi_level_at_valence_band_top_eV": {"+1": 6.72, "0": 7.5, "−1": 8.57, "−2": 10.09}}, "rev-vdW-DF2": {"no_value": "In r²SCAN the state in mid-gap has a localised carrier that this functional isn't expected to hold, so it wasn't run."}, "agreement": {"on_the_sign": "they agree", "spread_eV": 0.46, "spread_as_percent_of_the_mean_size": 7}}, "explaining_quantities": {"about": "These are for the first supercell, and the charges that came out stable, except those whose energy is only an estimate. Each functional relaxes from the last one's structure, and stops once it's predicted to gain under 8 meV more (16 in r²SCAN, after its first step), so distances may be a few hundredths of an Å off its own minimum, or still the last one's. One k-point can split bonds that should be equal, by as much as 6% for a soft centre in a narrow gap, and so a splitting of that size doesn't show a real distortion. A guest's move off its site may be false too. Orbitals are Kohn–Sham ones at the supercell's one k-point, which misses the band edges, and count from that functional's own valence-band top with no correction for the cell's charge, so they aren't transition levels. The nearest atoms needn't all be bonded.", "host_band_edges_on_r²SCAN's_structure_with_the_mean_potentials_aligned": {"r²SCAN": {"valence_band_top_eV": 0.0, "conduction_band_bottom_eV": 2.33}, "HSE06": {"valence_band_top_eV": -0.56, "conduction_band_bottom_eV": 2.65}}, "host_static_permittivity_in_r²SCAN_principal_values": [9.6, 9.6, 10.6], "r²SCAN": {"moments_and_shares": "within VASP's atomic spheres", "nearest_atoms_of_the_replaced_atom_Å": {"N": [1.95, 1.95, 1.95, 1.95]}, "by_charge": {"+1": {"nearest_atoms_Å": {"N": [2.36, 2.37, 2.37, 2.38]}, "guest_off_its_site_Å": 0.06, "largest_move_of_a_host_atom_Å": 0.48, "the_cell's_moment_μB": 3, "moment_on_the_guest_μB": 0.14, "highest_filled_orbital": {"eV": 0.0, "percent_on_the_guest": 14}, "lowest_empty_orbital": {"eV": 0.7, "percent_on_the_guest": 13}}, "0": {"nearest_atoms_Å": {"N": [2.35, 2.36, 2.36, 2.4]}, "guest_off_its_site_Å": 0.09, "largest_move_of_a_host_atom_Å": 0.45, "the_cell's_moment_μB": 2, "moment_on_the_guest_μB": 0.09, "highest_filled_orbital": {"eV": 0.37, "percent_on_the_guest": 8}, "lowest_empty_orbital": {"eV": 0.81, "percent_on_the_guest": 10}}, "-1": {"nearest_atoms_Å": {"N": [2.3, 2.37, 2.38, 2.42]}, "guest_off_its_site_Å": 0.13, "largest_move_of_a_host_atom_Å": 0.48, "percent_of_the_trapped_carrier_on_the_guest": 11}, "-2": {"nearest_atoms_Å": {"N": [2.37, 2.38, 2.39, 2.43]}, "guest_off_its_site_Å": 0.26, "largest_move_of_a_host_atom_Å": 0.74, "the_cell's_moment_μB": 0, "highest_filled_orbital": {"eV": 0.9, "percent_on_the_guest": 8}, "lowest_empty_orbital": {"eV": 3.48, "percent_on_the_guest": 1}}}}, "HSE06": {"moments_and_shares": "Hirshfeld's and Voronoi's, in our DFT code", "nearest_atoms_of_the_replaced_atom_Å": {"N": [1.95, 1.95, 1.95, 1.95]}, "by_charge": {"+1": {"nearest_atoms_Å": {"N": [2.35, 2.35, 2.36, 2.37]}, "guest_off_its_site_Å": 0.07, "largest_move_of_a_host_atom_Å": 0.46, "the_cell's_moment_μB": 3, "moment_on_the_guest_μB": 0.16, "highest_filled_orbital": {"eV": 0.26, "percent_on_the_guest": 6}, "lowest_empty_orbital": {"eV": 1.6, "percent_on_the_guest": 6}}, "0": {"nearest_atoms_Å": {"N": [2.34, 2.35, 2.35, 2.41]}, "guest_off_its_site_Å": 0.11, "largest_move_of_a_host_atom_Å": 0.44, "the_cell's_moment_μB": 2, "moment_on_the_guest_μB": 0.1, "highest_filled_orbital": {"eV": 0.47, "percent_on_the_guest": 6}, "lowest_empty_orbital": {"eV": 1.66, "percent_on_the_guest": 6}}, "-1": {"nearest_atoms_Å": {"N": [2.3, 2.36, 2.37, 2.41]}, "guest_off_its_site_Å": 0.16, "largest_move_of_a_host_atom_Å": 0.5, "the_cell's_moment_μB": 1, "moment_on_the_guest_μB": 0.06, "highest_filled_orbital": {"eV": 0.67, "percent_on_the_guest": 5}, "lowest_empty_orbital": {"eV": 2.06, "percent_on_the_guest": 6}}, "-2": {"nearest_atoms_Å": {"N": [2.36, 2.37, 2.37, 2.43]}, "guest_off_its_site_Å": 0.24, "largest_move_of_a_host_atom_Å": 0.71, "the_cell's_moment_μB": 0, "highest_filled_orbital": {"eV": 0.79, "percent_on_the_guest": 5}, "lowest_empty_orbital": {"eV": 4.37, "percent_on_the_guest": 1}}}}, "DD-RSH-CAM": {"moments_and_shares": "Hirshfeld's and Voronoi's, in our DFT code", "nearest_atoms_of_the_replaced_atom_Å": {"N": [1.95, 1.95, 1.95, 1.95]}, "by_charge": {"+1": {"nearest_atoms_Å": {"N": [2.33, 2.33, 2.36, 2.37]}, "guest_off_its_site_Å": 0.18, "largest_move_of_a_host_atom_Å": 0.47, "the_cell's_moment_μB": 3, "moment_on_the_guest_μB": 0.17, "highest_filled_orbital": {"eV": 0.16, "percent_on_the_guest": 5}, "lowest_empty_orbital": {"eV": 2.48, "percent_on_the_guest": 7}}, "0": {"nearest_atoms_Å": {"N": [2.31, 2.32, 2.36, 2.41]}, "guest_off_its_site_Å": 0.19, "largest_move_of_a_host_atom_Å": 0.48, "the_cell's_moment_μB": 2, "moment_on_the_guest_μB": 0.12, "highest_filled_orbital": {"eV": 0.35, "percent_on_the_guest": 5}, "lowest_empty_orbital": {"eV": 2.73, "percent_on_the_guest": 7}}, "-1": {"nearest_atoms_Å": {"N": [2.29, 2.36, 2.37, 2.4]}, "guest_off_its_site_Å": 0.16, "largest_move_of_a_host_atom_Å": 0.5, "the_cell's_moment_μB": 1, "moment_on_the_guest_μB": 0.06, "highest_filled_orbital": {"eV": 0.68, "percent_on_the_guest": 5}, "lowest_empty_orbital": {"eV": 3.07, "percent_on_the_guest": 7}}, "-2": {"nearest_atoms_Å": {"N": [2.35, 2.37, 2.37, 2.43]}, "guest_off_its_site_Å": 0.23, "largest_move_of_a_host_atom_Å": 0.71, "the_cell's_moment_μB": 0, "highest_filled_orbital": {"eV": 0.8, "percent_on_the_guest": 5}, "lowest_empty_orbital": {"eV": 4.9, "percent_on_the_guest": 1}}}}}, "structure": {"host": {"relaxed_in": "r²SCAN", "relaxed_by": "our DFT code", "cell": {"a": 3.184, "c": 5.184}, "sites": [["Ga", "2b", "1/3", "2/3", 0], ["N", "2b", "1/3", "2/3", 0.3768]], "starting_structure": "a calculated one from the Materials Project"}, "defect_in_r²SCAN": {"supercell_vectors_Å": [[9.552, 0.0, 0.0], [4.776, 8.272, 0.0], [0.0, 0.0, 10.369]], "the_16_nearest_atoms_from_the_guest_by_charge_Å": {"+1": [["N", -1.92, -1.11, -0.82], ["N", 1.91, -1.13, -0.83], ["N", -0.02, 2.22, -0.83], ["N", -0.02, -0.02, 2.38], ["N", -0.02, -0.02, -3.22], ["Ga", 1.62, 2.79, -0.05], ["Ga", 3.22, 0.0, -0.05], ["Ga", -1.65, 2.78, -0.05], ["Ga", 1.59, -2.82, -0.05], ["Ga", -0.02, 1.9, 2.63], ["Ga", -3.24, -0.01, -0.05], ["Ga", 1.64, -0.98, 2.62], ["Ga", -1.62, -2.81, -0.05], ["Ga", -1.68, -0.98, 2.62], ["Ga", -0.02, 1.87, -2.72], ["Ga", 1.61, -0.96, -2.72]], "0": [["N", -1.94, -1.12, -0.7], ["N", 1.96, -1.11, -0.69], ["N", 0.02, 2.26, -0.7], ["N", 0.02, 0.0, 2.4], ["N", 0.01, 0.0, -3.09], ["Ga", -1.63, -0.95, -2.58], ["Ga", 0.02, 1.89, -2.58], ["Ga", 1.65, -0.94, -2.57], ["Ga", -3.21, 0.01, 0.11], ["Ga", -1.59, -2.8, 0.11], ["Ga", -1.6, 2.8, 0.12], ["Ga", 1.63, -2.79, 0.11], ["Ga", 3.24, 0.01, 0.11], ["Ga", 1.64, 2.8, 0.12], ["Ga", -1.57, -0.92, 2.75], ["Ga", 0.02, 1.84, 2.75]], "-1": [["N", -1.88, -1.06, -0.8], ["N", 2.0, -1.0, -0.78], ["N", 0.12, 2.24, -0.77], ["N", 0.1, 0.08, 2.41], ["Ga", -1.51, -2.74, 0.02], ["Ga", -3.14, 0.09, 0.03], ["Ga", 1.73, -2.67, 0.0], ["Ga", -1.5, -0.85, 2.67], ["Ga", -1.46, 2.85, 0.0], ["N", 0.08, 0.06, -3.21], ["Ga", -1.53, -0.87, -2.69], ["Ga", 1.72, -0.86, -2.62], ["Ga", 0.1, 1.94, -2.61], ["Ga", 1.7, -0.84, 2.67], ["Ga", 0.11, 1.92, 2.66], ["Ga", 3.3, 0.08, 0.0]], "-2": [["N", -1.84, -1.07, -1.05], ["N", 1.85, -1.08, -1.05], ["N", 0.0, 2.14, -1.06], ["N", -0.01, -0.02, 2.43], ["Ga", -0.01, 1.87, 2.44], ["Ga", 1.62, -0.96, 2.44], ["Ga", -1.64, -0.96, 2.44], ["Ga", 1.57, 2.76, -0.29], ["Ga", -1.57, 2.76, -0.29], ["Ga", 3.18, -0.03, -0.29], ["Ga", 1.6, -2.75, -0.29], ["Ga", -3.18, -0.04, -0.29], ["Ga", -1.62, -2.75, -0.29], ["Ga", -0.01, 1.82, -2.89], ["Ga", 1.58, -0.93, -2.89], ["Ga", -1.61, -0.94, -2.89]]}}}, "notes": {"on all the methods": ["Charges from +2 to −2 were calculated, in a supercell of 72 atoms whose images lie 9.6 Å apart. There, at one mean-value k-point, away from Γ, VASP relaxed 44 defect structures with PBEsol, and then, with r²SCAN, the best at each charge that the defect held. A relaxation stops, often at its first step in the second functional, once it is predicted to gain under 4 meV more in the first or 8 meV in the second (16 after its first step), and that gain is counted. One that runs out of steps may have up to 50 meV left. The size correction (after Kumagai and Oba) uses a static permittivity of 9.6 to 10.6 by axis. Of the structures in PBEsol, 16 began from random distortions, at charges of +1, 0, −1 and −2. Where PBEsol left other forms near the best there, the lowest few were relaxed in r²SCAN too. Last, four in PBEsol began from the best structure of a nearby charge. That stage found no clearly lower state that is counted.", "Only the nearest neighbours are listed, so longer bonds may be left out.", "Every value leaves out spin–orbit coupling, which in r²SCAN hardly changes the host's gap.", "The host was relaxed with its symmetry kept. On a coarser k-mesh that both codes took, VASP's gap with the supercell's PAW files differs from our DFT code's in HSE06 by −0.009 eV (−0.3%), and in DD-RSH-CAM by −0.003 eV (−0.1%).", "DD-RSH-CAM's share of exact exchange comes from the electronic permittivity in r²SCAN, and wasn't made self-consistent. Fitted to the screening in the random-phase approximation on r²SCAN's bands, its inverse range is 1.44 Å⁻¹.", "The search can still miss a lower structure. In 91 settled defects of a random sample, twelve further random starting structures at each charge that they held lowered the least energy at some Fermi level by over 0.1 eV in 11, in r²SCAN's first supercell. The median of those falls was 0.4 eV (17% of the gap), and the largest 1.9 eV. Counting unstable charges too, 27 of 424 states fell by over 0.1 eV. This record's values include no such further random structures.", "To scale any error here, 0.1 eV is 3.1% of this crystal's gap in HSE06. The tests and other runs of ours that the methods' notes cite mostly used earlier builds of the programs."], "on r²SCAN": ["Aligned by the mean electrostatic potential, HSE06's valence-band top lies 0.56 eV below r²SCAN's, and its conduction-band bottom 0.32 eV above r²SCAN's, whose gap is 2.33 eV with the supercell's settings. Unless it is said below, a deep level stays put while those edges move, so its depth changes by that edge's shift.", "With r²SCAN, VASP also relaxed the states that are stable or nearly so in a larger supercell, of 140 atoms whose images lie 12.2 Å apart, and corrected them likewise. That changed their energies by +0.13 eV at +1, +0.15 eV at 0, −0.08 eV at −1, −0.06 eV at −1 with the hole trapped, −0.06 eV at −1 with the hole trapped in another way and −0.41 eV at −2. The results include those changes, while the structures are the first cell's. Any other charge takes the change of the nearest one that was repeated without a trapped carrier. Counting from the valence-band top, the first cell alone gave (+1/0) at 0.86 eV; (0/−1) unsettled at 1.37 eV; (−1/−2) at 2.13 eV. A still larger cell might move (−1/−2) by up to as much again, either way.", "The level (0/−1) isn't settled, since if the localised hole comes out too deep, it comes out too near the valence band. The crossing (0/−2) doesn't depend on that, and lies 1.47 eV above the valence-band top. At the level (−1/−2) the hole is localised on a single N (one with 3 Ga and 1 K neighbours). Its energy is taken from the orbital that it empties, in the distorted cell with that orbital filled, since r²SCAN would spread it out, and moves with the valence-band top from r²SCAN to HSE06.", "At a charge of −2, it has 4 N at 2.37 to 2.43 Å, where Ga had 4 N at 1.95 Å, and lies 0.3 Å off the site, and one N atom has moved 0.7 Å away from the defect's site. At a charge of 0, with two unpaired electrons and 69% of the atoms' spin on three N, it has 4 N at 2.35 to 2.40 Å, where Ga had 4 N at 1.95 Å. At a charge of +1, with three unpaired electrons and 70% of the atoms' spin on four N, it has 4 N at 2.37 Å, where Ga had 4 N at 1.95 Å. At a charge of −1 the defect has the localised hole. 52% of its orbital is on one N, with 11% on one K and 13% in all on two more N nearby. The first N's 3 bonds to Ga, of 1.86 Å, lengthen by 0.05 Å, and its bond to K, of 2.37 Å, shortens by 0.07 Å.", "At a charge of −1 the defect can capture an electron from the conduction-band bottom, which frees 1.43 eV. The atoms then move, by 3.0 amu^½ Å in mass-weighted distance, and give 0.61 eV to phonons, so the emission peaks at 0.82 eV. That relaxation includes its change of −0.01 eV from the first supercell to the larger one in r²SCAN, since that cell changed the two charges' energies unequally. Of the first supercell's 0.62 eV, 0.26 eV is the correction for the cell's size, mostly for the ions' polarisation beyond it. The motion and its forces are only those within the cell. By the forces that set off that motion, the phonons' mean energy is 57 meV, and so the Huang–Rhys factor is 11. That makes the band 0.44 eV wide at half its height in the cold, and 0.49 eV at 300 K. The two states' parabolas cross 0.27 eV up, which is the classical barrier to capture without light. Any error in HSE06's gap passes into these energies. Stiff modes rule the phonons' mean energy, so the Huang–Rhys factor is a lower bound. In our tests of an earlier version of this method in GaN, emission peaks were 0.15 to 0.9 eV too low, or 4 to 26% of its gap.", "These numbers aren't settled, and are only for information. Counted from the valence-band top, the runs put the level (0/−1) at 1.17 eV.", "With the Fermi level at the valence-band top, the formation energy is 8.06 eV at a charge of +2. By these runs that charge is never stable, and in a larger cell the defect may not keep it.", "N₂ is taken as no richer than at 1000 K and 1 bar, and all else is at 0 K.", "The supercell's shape and volume were held, and the strain around this K reaches its images, so the formation energies may be too high or too low.", "HSE06 often makes so wide a gap too narrow, by a few tenths of an eV or, in the widest, by over 2 eV, so levels may lie further from one edge or both than is given, and one just inside the true gap may be missed. The edges' error also passes into the formation energies of charged states, and of those with a shallow or localised carrier.", "The chemical potentials rest on energies at 0 K in r²SCAN, by our DFT code, of the elements, the host and any competing phases, each relaxed within its symmetry and searched for lower magnetic states in small cells. Those phases were picked from lists of known and predicted crystals by earlier calculations and learned potentials' estimates, so one may have been missed. Unmeasured cells that seem to be only the host with a little of the guest weren't counted."], "on HSE06": ["Our DFT code then relaxed the perfect cell and seven of the defect's structures in HSE06, on the same lattice. The perfect cell's atoms hardly moved. The valence-band top and the gap of 3.21 eV are HSE06's by our DFT code for the crystal's own cell, whose atoms were relaxed likewise, but on a k-mesh and with its symmetry kept. That hardly changed the gap.", "At each structure's end our DFT code searched for a lower electronic state, with the net spin free. The atoms were held in that search, so it can miss a state that is lower only once they have moved. For the states that count it found none more than 0.03 eV lower.", "At a charge of 0 the defect was also relaxed from the structure and spin that it has in DD-RSH-CAM, which gave no clearly lower state that it holds tightly.", "With r²SCAN, VASP also relaxed the states that are stable or nearly so in a larger supercell, of 140 atoms whose images lie 12.2 Å apart, and corrected them likewise. That changed their energies by +0.13 eV at +1, +0.15 eV at 0, −0.06 eV at −1 and −0.41 eV at −2. HSE06 wasn't run in that cell, and its energies at those charges are given the same changes. A still larger cell might move a level by up to as much again, either way. Any other charge takes the change of the nearest one that was repeated without a trapped carrier. Where its own hole is spread and not trapped, that state takes the change of the one without it.", "As the Fermi level rises through the gap, the defect's charge goes from +1 to 0, then −1, then −2. (+1/0) lies 0.78 eV above the valence-band top and 2.43 eV below the conduction-band bottom. (0/−1) lies 1.07 eV above the valence-band top and 2.14 eV below the conduction-band bottom. (−1/−2) lies 1.52 eV above the valence-band top and 1.69 eV below the conduction-band bottom.", "Counting from the valence-band top, the study from r²SCAN's energies, in the same gap, has (+1/0) at 0.88 eV; (0/−1) unsettled at 1.17 eV; (−1/−2) at 1.78 eV. That study's energy at a charge of −1 isn't plain r²SCAN's, whose self-interaction tends to spread a carrier. The trapped hole's energy is taken from its orbital, as calculated in the same structure without that carrier.", "At a charge of −2, it has 4 N at 2.36 to 2.43 Å, where Ga had 4 N at 1.95 Å, and one N atom has moved 0.7 Å away from the defect's site. At a charge of −1, with one unpaired electron and 65% of the atoms' spin on one N, it has 4 N at 2.30 to 2.41 Å, where Ga had 4 N at 1.95 Å. At a charge of 0, with two unpaired electrons and 72% of the atoms' spin on three N, it has 4 N at 2.34 to 2.41 Å, where Ga had 4 N at 1.95 Å. At a charge of +1, with three unpaired electrons and 65% of the atoms' spin on three N, it has 4 N at 2.36 Å, where Ga had 4 N at 1.95 Å.", "The defect's own relaxation in HSE06 gained 0.17 eV at +2, 0.03 eV at +1, 0.02 eV at 0, 0.02 eV at −1 and 0.01 eV at −2. With self-interaction taken out, the study in r²SCAN traps a hole 1.78 eV from the valence-band top, at a charge of −1. Methods can differ by half an eV or more on such a carrier, even on one structure.", "At a charge of −1 the defect can capture an electron from the conduction-band bottom, which frees 1.69 eV. The atoms then move, by 3.1 amu^½ Å in mass-weighted distance, and give 0.64 eV to phonons, so the emission peaks at 1.05 eV. Of that relaxation, 0.20 eV is the correction for the cell's size, mostly for the ions' polarisation beyond it. The motion and its forces are only those within the cell. By the forces that set off that motion, the phonons' mean energy is 57 meV, and so the Huang–Rhys factor is 11. That makes the band 0.45 eV wide at half its height in the cold, and 0.50 eV at 300 K. The two states' parabolas cross 0.43 eV up, which is the classical barrier to capture without light. Any error in HSE06's gap passes into these energies. Stiff modes rule the phonons' mean energy, so the Huang–Rhys factor is a lower bound. This hybrid's light, as it's calculated here, wasn't checked against measurement.", "HSE06 often makes so wide a gap too narrow, by a few tenths of an eV or, in the widest, by over 2 eV, so levels may lie further from one edge or both than is given, and one just inside the true gap may be missed.", "The search can miss holes that are trapped on separate anions, and the hybrid was given a further start for them only where its notes say so, on one choice of atoms. So a state with several holes may lie lower than any here, by some tenths of an eV or more, which would move or add levels on the valence band's side."], "on DD-RSH-CAM": ["Our DFT code then relaxed the perfect cell and seven of the defect's structures in DD-RSH-CAM, on the same lattice. The perfect cell's atoms hardly moved. The valence-band top and the gap of 3.63 eV are DD-RSH-CAM's by our DFT code for the crystal's own cell, whose atoms were relaxed likewise, but on a k-mesh and with its symmetry kept. That hardly changed the gap. DD-RSH-CAM's share of exact exchange falls from 100% at short range to 18% at long range, which is the inverse of the crystal's electronic permittivity, and is half way between at 0.3 Å.", "At each structure's end our DFT code searched for a lower electronic state, with the net spin free. The atoms were held in that search, so it can miss a state that is lower only once they have moved. For the states that count it found none more than 0.03 eV lower.", "At a charge of 0 the defect was also relaxed from the structure and spin that it has in HSE06, which gave no clearly lower state that it holds tightly.", "With r²SCAN, VASP also relaxed the states that are stable or nearly so in a larger supercell, of 140 atoms whose images lie 12.2 Å apart, and corrected them likewise. That changed their energies by +0.13 eV at +1, +0.15 eV at 0, −0.06 eV at −1 and −0.41 eV at −2. DD-RSH-CAM wasn't run in that cell, and its energies at those charges are given the same changes. A still larger cell might move a level by up to as much again, either way. Any other charge takes the change of the nearest one that was repeated without a trapped carrier. Where its own hole is spread and not trapped, that state takes the change of the one without it.", "As the Fermi level rises through the gap, the defect's charge goes from +1 to 0, then −1, then −2. (+1/0) lies 1.24 eV above the valence-band top and 2.39 eV below the conduction-band bottom. (0/−1) lies 1.60 eV above the valence-band top and 2.04 eV below the conduction-band bottom. (−1/−2) lies 2.02 eV above the valence-band top and 1.62 eV below the conduction-band bottom.", "Counting from the valence-band top, the study from r²SCAN's energies, in HSE06's gap of 3.2 eV, has (+1/0) at 0.88 eV; (0/−1) unsettled at 1.17 eV; (−1/−2) at 1.78 eV. That puts (+1/0) 2.33 eV and (−1/−2) 1.43 eV below HSE06's conduction-band bottom. That study's energy at a charge of −1 isn't plain r²SCAN's, whose self-interaction tends to spread a carrier. The trapped hole's energy is taken from its orbital, as calculated in the same structure without that carrier.", "At a charge of −2, it has 4 N at 2.35 to 2.43 Å, where Ga had 4 N at 1.95 Å, and one N atom has moved 0.7 Å away from the defect's site. At a charge of −1, with one unpaired electron and 71% of the atoms' spin on one N, it has 4 N at 2.29 to 2.40 Å, where Ga had 4 N at 1.95 Å. At a charge of 0, with two unpaired electrons and 73% of the atoms' spin on two N, it has 4 N at 2.31 to 2.41 Å, where Ga had 4 N at 1.95 Å. At a charge of +1, with three unpaired electrons and 73% of the atoms' spin on three N, it has 4 N at 2.33 to 2.37 Å, where Ga had 4 N at 1.95 Å.", "The defect's own relaxation in DD-RSH-CAM gained 0.25 eV at +2, 0.11 eV at +1, 0.15 eV at 0, 0.04 eV at −1 and 0.01 eV at −2. With self-interaction taken out, the study in r²SCAN traps a hole 1.78 eV from the valence-band top, at a charge of −1. Methods can differ by half an eV or more on such a carrier, even on one structure.", "At a charge of −1 the defect can capture an electron from the conduction-band bottom, which frees 1.62 eV. The atoms then move, by 3.1 amu^½ Å in mass-weighted distance, and give 0.74 eV to phonons, so the emission peaks at 0.88 eV. Of that relaxation, 0.20 eV is the correction for the cell's size, mostly for the ions' polarisation beyond it. The motion and its forces are only those within the cell. By the forces that set off that motion, the phonons' mean energy is 57 meV, and so the Huang–Rhys factor is 13. That makes the band 0.48 eV wide at half its height in the cold, and 0.54 eV at 300 K. The two states' parabolas cross 0.26 eV up, which is the classical barrier to capture without light. Any error in DD-RSH-CAM's gap passes into these energies. Stiff modes rule the phonons' mean energy, so the Huang–Rhys factor is a lower bound. This hybrid's light, as it's calculated here, wasn't checked against measurement.", "The search can miss holes that are trapped on separate anions, and the hybrid was given a further start for them only where its notes say so, on one choice of atoms. So a state with several holes may lie lower than any here, by some tenths of an eV or more, which would move or add levels on the valence band's side."]}, "run_times": ["HSE06 single point, with a search for lower states, in our DFT code (72 atoms): 183 s on 8 vCPUs (AMD EPYC).", "HSE06 relaxation, with a search for lower states, in our DFT code (72 atoms): 93 s on 8 vCPUs (AMD EPYC).", "HSE06 band edges of the host in our DFT code (4 atoms): 6 s on 16 vCPUs (AMD EPYC).", "HSE06 relaxation of the host's own cell in our DFT code (4 atoms): 14 s on 8 vCPUs (Intel Xeon).", "HSE06 band edges of the host in our DFT code (4 atoms): 13 s on 8 vCPUs (AMD EPYC).", "HSE06 relaxation, with a search for lower states, in our DFT code, 7 runs (72 atoms): 13 to 33 s each on one H200.", "DD-RSH-CAM single point, with a search for lower states, in our DFT code (72 atoms): 326 s on 8 vCPUs (AMD EPYC).", "DD-RSH-CAM relaxation, with a search for lower states, in our DFT code (72 atoms): 157 s on 8 vCPUs (AMD EPYC).", "DD-RSH-CAM band edges of the host in our DFT code (4 atoms): 7 s on 16 vCPUs (AMD EPYC).", "DD-RSH-CAM relaxation of the host's own cell in our DFT code (4 atoms): 15 s on 8 vCPUs (AMD EPYC).", "DD-RSH-CAM band edges of the host in our DFT code (4 atoms): 21 s on 8 vCPUs (Intel Xeon).", "DD-RSH-CAM relaxation, with a search for lower states, in our DFT code, 7 runs (72 atoms): 23 to 62 s each on one H200.", "HSE06 single point, with a search for lower states, in our DFT code (72 atoms): 9 s on one H200.", "DD-RSH-CAM single point, with a search for lower states, in our DFT code (72 atoms): 11 s on one H200.", "HSE06 single point of a reference in our DFT code, 2 runs (1 to 4 atoms): 30 to 38 s each on 8 vCPUs (AMD EPYC).", "r²SCAN single point, with a search for lower states, in our DFT code, 5 runs (72 atoms): 39 to 372 s each on 8 vCPUs (AMD EPYC, Intel Xeon).", "r²SCAN single point of a reference in our DFT code, 2 runs (1 to 4 atoms): 4 to 5 s each on 8 vCPUs (AMD EPYC)."]}